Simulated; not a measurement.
{"formula": "Cs2LiCeBr6", "space_group": "Fm-3m", "property": "relaxed structure and formation energy", "method": {"name": "r²SCAN+U (U = 1 eV on Ce)", "program": "dft", "known_error": "On oxides and halides of Ce and uranium in our tests, it missed measured formation enthalpies by 0.04 eV per atom on average."}, "notes": ["A learned potential took the relaxation's first steps, and DFT finished it. No distortion of lower symmetry was looked for, except any that an order of spins or orbitals brings, so the crystal may be unstable against one.", "The hull is built from a list of measured and predicted phases of these elements, in the same method. Most of those were relaxed by a learned potential and then loosely by DFT, which in a few left the potential's cell as it was.", "The energies of the metals with a U, and of O₂, F₂ and Cl₂, each have a shift that is fitted to measured formation enthalpies.", "The formation energy is relative to bcc Cs, bcc Li, Ce's fitted energy and solid Br₂.", "Our list of phases has no other structure of this formula, so none was compared.", "The relaxed crystal is itself among the listed phases, one from the Materials Project.", "The electrons with a U may settle in several states, and this is the lowest that a search found in this cell. The moment on Ce is the spin alone, without the orbital moment, which opposes the spin and is usually larger.", "In our tests on UO₂, CeO₂ and CeF₃, the gap in r²SCAN+U was about 1 to 3 eV too narrow (against the measured gaps in Chen and Kaltsoyannis, J. Phys. Chem. C 126, 11426, 2022; Lukens et al., Chemical Science, 2023; and Itoh et al., Journal of Luminescence, 2009).", "r²SCAN+U can choose the wrong magnetic order, or give one to a crystal that really has none."], "caution": "Some of these results are doubtful; see the notes after them.", "values": {"formation_energy_eV_per_atom": -2.107, "energy_above_hull_meV_per_atom": 1, "band_gap_eV": 2.12, "gap_is_direct": true, "least_direct_gap_eV": 2.12, "density_g_per_cm3": 4.13, "volume_Å3_per_atom": 35.84, "magnetic_order": "ferromagnetic", "kind_of_order_is_decided_in_this_method": false, "net_moment_μB_per_formula_unit": 1.0, "dimensions_of_bonding": 3, "is_polar": false, "nearest_neighbours_Å": {"Li–Br": 2.74, "Ce–Br": 2.89, "Cs–Br": 3.99}, "neighbours": {"Cs": "12 Br at 3.99 Å [CsBr₁₂ cuboctahedron]", "Li": "6 Br at 2.74 Å [LiBr₆ octahedron]", "Ce": "6 Br at 2.89 Å [CeBr₆ octahedron]", "Br": "1 Li at 2.74 Å, 1 Ce at 2.89 Å and 4 Cs at 3.99 Å"}, "lowest_mixture_of_other_formulas": [{"formula": "Cs2CeBr5", "space_group": "Pnma", "share_of_atoms": 0.8, "formation_energy_eV_per_atom": -2.199, "structure_is_by_analogy": true}, {"formula": "LiBr", "space_group": "P6_3mc", "share_of_atoms": 0.2, "formation_energy_eV_per_atom": -1.743, "structure_is_from": "the Materials Project"}], "energy_above_that_mixture_meV_per_atom": 1}, "structure": {"cell": {"a": 11.276}, "sites": [["Cs", "8c", 0.25, 0.25, 0.25], ["Li", "4a", 0, 0, 0], ["Ce", "4b", 0.5, 0.5, 0.5], ["Br", "24e", 0.2433, 0, 0]], "relaxed_in": "r²SCAN+U (U = 1 eV on Ce)", "before_relaxation": {"source": "a calculated one from the Materials Project", "space_group": "Fm-3m", "cell": {"a": 11.39}, "sites": [["Cs", "8c", 0.25, 0.25, 0.25], ["Li", "4a", 0, 0, 0], ["Ce", "4b", 0.5, 0.5, 0.5], ["Br", "24e", 0.2448, 0, 0]]}}, "notes_on_the_results": {"notes": ["Another state ties with parallel spins, which are shown by convention.", "Through its 6 Br, Li shares corners with 6 Ce. Through its 6 Br, Ce shares corners with 6 Li. That count leaves out Cs.", "The LiBr in the mixture lies 7 meV per atom below its usual form, which is in space group Fm-3m (COD 9008664).", "The magnetic order is undecided, since the lowest states are too close to rank with confidence. The spins lie 8.0 Å or more apart and hardly couple, so they would be paramagnetic at all but the lowest temperatures.", "Occupations of the f shells' natural orbitals, out of 1 for each spin, with U = 1 eV on Ce: Ce, majority 1.00, 0.03 × 3, 0.01 × 3 and minority 0.02 × 3, 0.01 × 3, 0.00.", "The band gap is direct, at L. Both edges of the gap belong to the majority spin. The valence bands are as high at W, to within 0.01 eV."]}, "run_times": {"relaxation_and_ground_state": ["r²SCAN+U single point, 9 runs: from 8 s (10 atoms, 3×3×3 k-mesh, light settings) to 76 s (20 atoms, 16 k-points, spin-polarised, light settings) on 4 vCPUs (Intel Xeon), summing to 3.9 min.", "r²SCAN+U search for the lowest filling of the orbitals, 2 runs (10 atoms, 2×2×2 k-mesh, spin-polarised, light settings): 12 to 19 s each on 4 vCPUs (Intel Xeon).", "r²SCAN+U relaxation (10 atoms, 3×3×3 k-mesh, spin-polarised, 6 steps): 61 s on 4 vCPUs (Intel Xeon).", "r²SCAN+U relaxation, 3 runs (spin-polarised, 2 steps): from 13 s (10 atoms, 5×5×5 k-mesh) to 46 s (20 atoms, 64 k-points) on 16 vCPUs (AMD EPYC), summing to 72 s.", "r²SCAN+U single point with band energies, 2 runs (10 atoms, 128 k-points, spin-polarised): 51 s (bands at 20 k-points) and 55 s (bands at 16 k-points) on 4 vCPUs (Intel Xeon).", "Together these used 48 vCPU-minutes."]}}